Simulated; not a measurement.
{"step": "H in the O vacancy → the vacancy + H on a nearby anion, in a cell of charge +1", "site": "a vacancy of O", "place": "0.0 Å into the amorphous HfO₂ from interface 1, amorphous InGaZnO₄ under amorphous HfO₂", "stack": "amorphous HfO₂ on amorphous InGaZnO₄", "series": ["the reactions of one O vacancy (at O113, a vacancy of O) in a stack of amorphous HfO₂ on amorphous InGaZnO₄, by the reagent", "the step H in the O vacancy → the vacancy + H on a nearby anion, in a cell of charge +1, at the O vacancy of amorphous HfO₂ in a stack of amorphous HfO₂ on amorphous InGaZnO₄, by its depth at interface 1, amorphous InGaZnO₄ under amorphous HfO₂", "H in the O vacancy → the vacancy + H on a nearby anion, in a cell of charge +1, at the vacancy that O113 leaves in a stack of amorphous HfO₂ on amorphous InGa₃Zn₂O₈, and in stacks made from the same glass, by the channel's share of In among In and Ga"], "model": "The clean cell has 260 atoms and is 11.0 × 11.0 Å in the plane. It repeats 14 Å of amorphous InGaZnO₄ and 12 Å of amorphous HfO₂, with no vacuum. The periodic stack has 14 Å of amorphous InGaZnO₄ and 12 Å of amorphous HfO₂, with two abrupt interfaces and no hydrogen. Both glasses were melted and quenched together, with walls to keep their cations from mixing, on the learned potential NEP89, and then annealed on the learned potential PET-MAD, while a restraint kept the layers from polarising along the normal. This one was chosen from 8 that r²SCAN relaxed, by their energies, gaps, built-in fields and odd coordinations. r²SCAN aged it by keeping whichever of 280 local disturbances lowered it, and relaxed its atoms and its period at a fixed area. It is one model of many possible local structures.", "method": "Plane-wave PAW DFT in our DFT code, with waves that fade out about a cutoff of 510 eV and end at 561, the one k-point (¼, ¼, ¼) and 0.01 eV of Gaussian smearing. A model of springs sketched routes for this step, with its possible partners and the sides from which they meet. A learned potential followed those, and proposed 4 routes. The meta-GGA r²SCAN took a single point at each one's top, and relaxed the ends of each, with all atoms free in a fixed lattice. It ran a climbing-image nudged elastic band of five inner images on 1 of them. The screened hybrid HSE06 then relaxed that route's ends and band again. The values in the double range-separated hybrid HISS are single points on HSE06's structures. A charge's periodic images are removed by this study's own solution of Komsa and Pasquarello's model for layered dielectrics. A band edge is the bulk's in the same functional, lined up by the potential in its layer. Every functional's start, top and end were solved with a search for lower electronic states. This is one step at one site of one model, and another mechanism can be lower. The energies have no vibrations, tunnelling or temperature.", "known_errors": "Against 10 measured activation energies of H₂'s reaction with dangling bonds and of the H's loss, with zero-point terms, HSE06 was 0.35 eV off on average (16% of their size). That missed our marks, but beat predicting no change between like cases. The others' mean misses were: HISS 0.36 eV (17%), r²SCAN 0.39 eV (18%). At the Si and Ge of a channel, its barriers counted from H₂ in the gas were on average 0.33 eV too low (21%), and its energies to free an H atom 0.48 eV too high (18%). Some of the measured barriers count from H₂ dissolved in the oxide, which could move that first error by 0.1 eV (6%) either way. Those are all in Si, SiGe, SiC or SiO₂, and no other material's, passivant's or step's energy was checked. In 162 cases drawn at random, a wider search from another seed found a top over 0.1 eV lower in r²SCAN for 11, by up to 1.05 eV (65% of its barrier). In 124 cases, VASP's r²SCAN barrier on the same structures differed by 0.01 eV on average (0.9%).", "notes": ["In HSE06 and r²SCAN the program warned that an end may lie above its minimum, which would make the barrier from it too low.", "In HSE06 and r²SCAN an atom over 5 Å away moves by over 0.4 Å between the ends, so the energies may include a change in the stack itself.", "In HSE06 the path passes a well of at least 0.43 eV, so it is more than one step, and only one of its tops was climbed.", "In HSE06 the path dips at least 0.24 eV under its start on that side of the top, so the barrier from that dip is higher.", "In r²SCAN the path passes a well of at least 0.76 eV, so it is more than one step, and only one of its tops was climbed.", "In r²SCAN the path dips at least 0.61 eV under its start on that side of the top, so the barrier from that dip is higher."], "conventions": "The reaction energy is the end's less the start's. Each is this route's own local minimum, with the reactants or the products side by side, and their lowest form can lie well under it. Atoms keep their numbers in the clean stack, but for added ones and the site's own H, which follow those, and z runs across the layers. Each near atom is given in one periodic image, so a bond may cross the cell's edge. An IAO charge is an atom's charge in our DFT code's intrinsic atomic orbitals. This thin cell's gap is wider than the bulk's, so it can hold a carrier on atoms that it would leave in a thick layer.", "bonds_in_HSE06": {"broken": ["In23–O79", "In23–O90", "In23–O212", "Zn57–H261", "Hf144–H261", "Hf179–O193"], "formed": ["In23–Zn57", "In23–O114", "Zn58–O90", "O140–Hf179", "O193–H261"]}, "barrier_eV": {"HSE06": 1.26, "HISS": 1.45, "r²SCAN": 1.27}, "reverse_barrier_eV": {"HSE06": 1.38, "HISS": 1.46, "r²SCAN": 1.24}, "reaction_energy_eV": {"HSE06": -0.12, "HISS": 0.0, "r²SCAN": 0.03}, "agreement_of_the_functionals": {"spread_of_the_barrier": "0.19 eV, or 15% of HSE06's barrier", "all_give_the_reaction_energy_one_sign": false}, "paths": {"HSE06": {"distance_along_it_angstrom": [0.0, 2.39, 3.62, 4.85, 5.66, 7.88, 10.54], "uncorrected_energy_eV": [0.0, -0.24, 0.19, -0.24, -0.05, 1.3, -0.09], "lengths_angstrom": {"In23–Zn57": [4.36, 4.07, 3.9, 4.08, 3.97, 3.18, 2.93], "In23–O79": [2.22, 2.37, 2.5, 2.36, 2.43, 3.46, 3.81], "In23–O90": [2.08, 2.16, 2.17, 2.16, 2.2, 3.53, 3.71], "In23–O114": [3.42, 3.45, 3.32, 3.45, 3.23, 2.2, 2.22], "In23–O212": [2.3, 2.43, 2.34, 2.43, 2.43, 2.85, 2.86], "Zn57–H261": [1.77, 2.33, 1.8, 2.34, 2.18, 2.11, 2.71], "Zn58–O90": [2.87, 2.67, 2.74, 2.67, 2.55, 2.17, 2.18], "O140–Hf179": [2.91, 2.34, 2.53, 2.34, 2.34, 2.33, 2.39], "Hf144–H261": [2.19, 3.27, 2.71, 3.27, 3.11, 2.36, 2.7], "Hf178–H261": [2.57, 3.58, 3.2, 3.58, 3.4, 2.43, 2.68], "Hf179–O193": [2.17, 3.78, 2.94, 3.78, 3.64, 3.57, 2.88], "O193–H261": [2.5, 2.69, 2.76, 2.69, 2.62, 1.3, 0.97]}}, "r²SCAN": {"distance_along_it_angstrom": [0.0, 1.69, 3.73, 5.81, 7.52, 9.02, 10.42], "uncorrected_energy_eV": [0.0, 0.14, -0.61, 0.21, 1.32, 0.61, 0.05], "lengths_angstrom": {"In23–Zn57": [4.33, 3.84, 4.45, 3.73, 3.15, 2.88, 2.89], "In23–O79": [2.22, 2.46, 2.22, 2.54, 3.41, 3.62, 3.77], "In23–O90": [2.1, 2.21, 2.14, 2.42, 3.51, 3.65, 3.7], "In23–O114": [3.36, 3.27, 3.64, 2.72, 2.21, 2.27, 2.23], "In23–O212": [2.31, 2.38, 2.43, 2.45, 2.86, 2.92, 2.86], "Zn57–H261": [1.74, 1.82, 2.83, 1.87, 2.08, 2.14, 2.7], "Zn58–O90": [2.88, 2.7, 2.67, 2.35, 2.16, 2.15, 2.17], "O140–Hf179": [2.89, 2.46, 2.32, 2.35, 2.33, 2.34, 2.4], "Hf144–H261": [2.19, 2.84, 3.63, 2.97, 2.38, 2.48, 2.71], "Hf178–H261": [2.59, 3.25, 3.96, 3.2, 2.44, 2.45, 2.68], "Hf179–O193": [2.18, 3.08, 4.1, 3.43, 3.58, 3.25, 2.87], "O193–H261": [2.51, 2.78, 2.8, 2.55, 1.3, 0.97, 0.97]}}}, "hydrogen's_vibrations_in_r²SCAN": {"moving_atoms_with_all_others_held": ["H261"], "harmonic_modes_per_cm": {"start": [795, 914, 1208], "top": ["955i", 890, 1128], "end": [656, 785, 3564]}, "zero_point_energy_to_add_eV": {"barrier": {"H": -0.056, "D": -0.039}, "reverse_barrier": {"H": -0.185, "D": -0.131}, "reaction_energy": {"H": 0.129, "D": 0.092}}}, "rates": {"about": "Estimates as (kT/h) exp(−barrier/kT), with any zero-point term above, and with no entropy or tunnelling. They are for atoms that already lie as at that end, so the supply of a reactant isn't in them. A barrier under 0.15 eV has none, nor has a path with no top between its ends, or an end that is held or that lies over a dip. The isotope ratio is from the harmonic partition functions of the modes above. An error of 0.1 eV is a factor of 18 at 125 °C, and of 6 at 400 °C.", "reverse at 125 °C": {"log10_per_second": {"HSE06": -2.2, "HISS": -3.2, "r²SCAN": -0.4}, "spread_in_decades": 2.8, "rate_over_that_with_D_for_every_moving_H": 5.3}, "reverse at 400 °C": {"log10_per_second": {"HSE06": 4.2, "HISS": 3.6, "r²SCAN": 5.2}, "spread_in_decades": 1.6, "rate_over_that_with_D_for_every_moving_H": 2.8}}, "electrons_in_HSE06": {"gap of amorphous InGaZnO₄, eV": 2.62, "start": {"iao_charges": {"H261": -0.43, "Zn57": 1.5, "In23": 1.2, "Hf144": 1.5, "Hf178": 1.47, "O193": -0.73}}, "top": {"iao_charges": {"H261": 0.07, "Zn57": 1.51, "In23": 0.63, "Hf144": 1.57, "Hf178": 1.53, "O193": -0.74}, "localised orbitals over the valence edge of amorphous InGaZnO₄": [{"eV": 1.37, "spin": "both", "filling": 1.0, "largest_shares": {"H261": 0.21, "O193": 0.2, "In23": 0.18, "O114": 0.05}}]}, "end": {"iao_charges": {"H261": 0.41, "Zn57": 1.49, "In23": 0.4, "Hf144": 1.52, "Hf178": 1.48, "O193": -0.75}, "localised orbitals over the valence edge of amorphous InGaZnO₄": [{"eV": 1.27, "spin": "both", "filling": 1.0, "largest_shares": {"In23": 0.33, "Zn57": 0.08, "O212": 0.06, "O114": 0.05}}]}}, "ends_in_HSE06": {"start": [{"atom": "H261", "bonds_angstrom": {"Zn57": 1.775, "Hf144": 2.187}, "bond_angles_degrees": [118.7]}, {"atom": "Zn57", "bonds_angstrom": {"H261": 1.775, "O85": 1.924, "O117": 2.056, "O257": 2.099, "O227": 2.259}}, {"atom": "In23", "bonds_angstrom": {"O259": 2.069, "O196": 2.072, "O90": 2.083, "O79": 2.218, "O212": 2.298}}, {"atom": "Hf144", "bonds_angstrom": {"O193": 2.052, "O91": 2.06, "O237": 2.076, "O195": 2.117, "H261": 2.187, "O128": 2.204, "O212": 2.272}}, {"atom": "Hf178", "bonds_angstrom": {"O88": 1.955, "O193": 2.02, "O117": 2.068, "O137": 2.073, "O97": 2.202, "O242": 2.379}}, {"atom": "O193", "bonds_angstrom": {"Hf178": 2.02, "Hf144": 2.052, "Hf179": 2.175}, "bond_angles_degrees": [108.2, 109.7, 112.3]}], "end": [{"atom": "H261", "bonds_angstrom": {"O193": 0.966}}, {"atom": "Zn57", "bonds_angstrom": {"O85": 1.936, "O257": 2.047, "O117": 2.052, "O227": 2.094, "In23": 2.933}}, {"atom": "In23", "bonds_angstrom": {"O259": 2.13, "O114": 2.218, "O196": 2.465, "Zn57": 2.933}, "bond_angles_degrees": [85.1, 86.9, 87.1, 89.4, 109.6, 164.6]}, {"atom": "Hf144", "bonds_angstrom": {"O91": 2.023, "O195": 2.035, "O237": 2.1, "O212": 2.155, "O193": 2.16, "O128": 2.173}}, {"atom": "Hf178", "bonds_angstrom": {"O88": 1.933, "O137": 2.074, "O117": 2.083, "O193": 2.113, "O97": 2.19, "O242": 2.329, "O252": 2.829}}, {"atom": "O193", "bonds_angstrom": {"H261": 0.966, "Hf178": 2.113, "Hf144": 2.16}, "bond_angles_degrees": [113.9, 115.5, 116.3]}]}, "near_atoms_in_HSE06_angstrom": {"start": {"H261": [-0.08, -0.07, -0.23], "O193": [0.79, 1.12, 1.79], "In23": [1.1, -1.81, -2.45], "Zn57": [-1.51, 0.97, -0.33], "Hf144": [1.87, 0.87, 0.07], "Hf178": [-0.25, -0.54, 2.29], "O117": [-1.97, 0.37, 1.59], "O212": [1.66, 0.4, -2.15], "O91": [2.79, -0.9, -0.45], "O137": [-1.05, -2.38, 1.75], "O227": [-1.16, 1.63, -2.46], "O237": [1.01, 2.59, -0.7], "O242": [1.6, -1.98, 1.9], "O114": [-1.85, -2.78, -1.01], "O257": [-3.17, -0.21, -0.84], "O85": [-2.12, 2.79, -0.24], "O128": [3.25, 0.89, 1.79], "O97": [1.47, -0.43, 3.66], "O88": [-1.09, -0.11, 4.0], "Ga2": [3.48, -0.16, -2.35], "O195": [3.64, 1.82, -0.61], "Hf170": [0.54, -3.63, 2.57], "O90": [3.05, -1.77, -3.2], "Ga15": [2.65, 3.48, -1.04], "O73": [-1.9, 3.26, 2.95], "Hf179": [2.17, 1.63, 3.4], "O190": [1.37, 3.46, 3.07], "O252": [-0.06, -2.77, 4.3], "Zn58": [2.37, -4.43, -2.34], "O79": [0.77, -3.73, -3.51], "Hf163": [0.45, -0.99, 5.34], "O140": [3.27, 3.05, 5.68]}, "top, those over 0.1 Å from the start": {"H261": [0.0, 0.0, 0.0], "O193": [0.44, 0.7, 1.01], "In23": [0.02, -1.43, -1.29], "Zn57": [-1.82, 1.0, -0.39], "Hf144": [2.08, 1.12, -0.07], "O117": [-2.01, 0.2, 1.48], "O212": [1.75, 0.67, -2.14], "O91": [2.84, -0.74, -0.39], "O137": [-0.98, -2.44, 1.66], "O237": [1.1, 2.88, -0.69], "O242": [1.67, -1.96, 2.01], "O114": [-1.76, -2.7, -1.1], "O257": [-3.37, -0.25, -0.87], "O85": [-2.18, 2.87, -0.19], "O128": [3.05, 1.28, 1.82], "O97": [1.5, -0.14, 3.53], "O88": [-1.09, 0.01, 3.98], "Ga2": [3.27, -0.35, -2.52], "O195": [3.8, 2.12, -0.6], "O90": [2.98, -2.02, -3.13], "Ga15": [2.74, 3.75, -1.11], "Hf179": [2.46, 1.87, 3.71], "O252": [-0.02, -2.57, 4.19], "Zn58": [2.2, -3.95, -2.5], "O79": [0.65, -3.9, -3.64], "Hf163": [0.54, -0.79, 5.33], "O140": [3.27, 2.98, 5.59]}, "end, those over 0.1 Å from the start": {"H261": [-0.11, 1.97, 1.43], "O193": [0.53, 1.26, 1.56], "In23": [0.04, -1.29, -0.98], "Zn57": [-1.74, 0.99, -0.49], "Hf144": [1.99, 1.09, -0.03], "O117": [-1.93, 0.28, 1.43], "O212": [1.75, 0.68, -2.13], "O91": [2.77, -0.75, -0.34], "O237": [1.02, 2.84, -0.66], "O114": [-1.73, -2.63, -1.06], "O257": [-3.34, -0.23, -0.88], "O128": [3.11, 1.17, 1.83], "O97": [1.51, -0.2, 3.55], "Ga2": [3.26, -0.34, -2.51], "O195": [3.69, 2.06, -0.57], "O90": [2.99, -2.02, -3.12], "Ga15": [2.67, 3.71, -1.09], "O73": [-1.81, 3.33, 2.92], "Hf179": [2.42, 1.84, 3.66], "O252": [-0.03, -2.61, 4.23], "Zn58": [2.23, -3.96, -2.47], "O79": [0.71, -3.91, -3.67], "Hf163": [0.53, -0.83, 5.32], "O140": [3.25, 2.99, 5.58]}}, "run_times": ["r²SCAN relaxation in our DFT code (260 atoms): 120 s on 16 vCPUs (AMD EPYC).", "r²SCAN single point with a search for lower states in our DFT code, 4 runs (260 atoms): 162 to 221 s each on 32 vCPUs (AMD EPYC).", "sketches of the reaction's routes from a model of springs: 3 s on 2 vCPUs (AMD EPYC).", "searches for saddles and their ends with a learned potential, and not DFT (260 atoms): 42 s on one shared H100.", "r²SCAN single point in our DFT code, 4 runs (260 atoms): 63 to 74 s each on 16 vCPUs (AMD EPYC).", "r²SCAN relaxation of a reaction's end in our DFT code, 10 runs (260 atoms): 129 to 410 s each on 16 vCPUs (AMD EPYC).", "r²SCAN elastic band in our DFT code (260 atoms): 789 s on 32 vCPUs (AMD EPYC).", "HSE06 relaxation in our DFT code (260 atoms): 395 s on 32 vCPUs (AMD EPYC).", "HSE06 single point with a search for lower states in our DFT code (260 atoms): 70 s on one H100.", "HSE06 relaxation of a reaction's end in our DFT code, 2 runs (260 atoms): 321 to 366 s each on 32 vCPUs (AMD EPYC).", "HSE06 elastic band in our DFT code (260 atoms): 194 s on one H200.", "HSE06 single point with a search for lower states in our DFT code, 3 runs (260 atoms): 1,254 to 2,208 s each on 32 vCPUs (AMD EPYC, Intel Xeon).", "HISS single point with a search for lower states in our DFT code, 3 runs (260 atoms): 1,213 to 1,489 s each on 32 vCPUs (AMD EPYC).", "HISS single point with a search for lower states in our DFT code (260 atoms): 98 s on one H200.", "r²SCAN displacements of hydrogen in our DFT code, 3 runs (260 atoms): 212 to 271 s each on 16 vCPUs (AMD EPYC)."]}